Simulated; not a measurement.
{"formula": "Mg7Au", "space_group": "Fm-3m", "property": "plasma frequency and Fermi velocity", "method": {"name": "r²SCAN", "program": "The DFT code and BoltzTraP2 26.3.1", "known_error": "In our tests on 28 metals, its plasma frequencies missed the measured ones by 13% in the median and were mostly too high, most of all in the magnets Fe and FeSn, at 1.7 and 2.6 times the measured."}, "notes": ["BoltzTraP2 interpolated the bands from 286 irreducible k-points. The sums over the Fermi surface are at 300 K, without spin–orbit coupling. The plasma frequency is Drude's, unscreened. All electrons are taken to have one mean free path λ, which isn't calculated. Correlations that make electrons heavier are left out."], "values": {"plasma_frequency_eV": 7.14, "rms_fermi_velocity_1e5_m_per_s": 9.87, "resistivity_times_mean_free_path_1e-16_ohm_m2": 10.2}, "structure": {"cell": {"a": 8.716}, "sites": [["Mg", "4a", 0, 0, 0], ["Mg", "24d", 0, 0.25, 0.25], ["Au", "4b", 0.5, 0.5, 0.5]], "relaxed_in": "r²SCAN", "starting_structure": "a calculated one from the Alexandria database"}, "ground_state": {"method": "r²SCAN", "program": "dft", "energy_above_hull_meV_per_atom": 103, "magnetic_order": "none"}, "notes_on_the_results": {"notes": ["On their own k-mesh, these sums have 0.41 states per eV and atom at the Fermi level."]}, "run_times": {"this_property": ["r²SCAN single point with band energies, 3 runs (8 atoms, 7×7×7 k-mesh): from 5 s (bands at 22 k-points) to 13 s (bands at 120 k-points) on 4 vCPUs (AMD EPYC), summing to 29 s.", "r²SCAN single point with band energies, 4 runs (8 atoms, 7×7×7 k-mesh): from 8 s (bands at 286 k-points) to 15 s (bands at 320 k-points) on 16 vCPUs (AMD EPYC), summing to 47 s.", "BoltzTraP2, band interpolation and Boltzmann transport, 4 runs (8 atoms, 6 bands): from 12 s (22 irreducible k-points) to 13 s (286 irreducible k-points) on 4 vCPUs (AMD EPYC), summing to 49 s.", "Together these used 18 vCPU-minutes."]}}